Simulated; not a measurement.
{"formula": "Ca2Ru2Rh3B4", "space_group": "Fmmm", "property": "plasma frequency and Fermi velocity", "method": {"name": "r²SCAN", "program": "The DFT code and BoltzTraP2 26.3.1", "known_error": "In our tests on 28 metals, its plasma frequencies missed the measured ones by 13% in the median and were mostly too high, most of all in the magnets Fe and FeSn, at 1.7 and 2.6 times the measured."}, "notes": ["BoltzTraP2 interpolated the bands from 636 irreducible k-points. The sums over the Fermi surface are at 300 K, without spin–orbit coupling. The plasma frequency is Drude's, unscreened. All electrons are taken to have one mean free path λ, which isn't calculated. Correlations that make electrons heavier are left out."], "values": {"plasma_frequency_eV": 3.23, "rms_fermi_velocity_1e5_m_per_s": 3.36, "resistivity_times_mean_free_path_1e-16_ohm_m2": 17.5, "lowest_plasma_frequency_eV": 2.6, "highest_plasma_frequency_eV": 3.72, "resistivity_times_mean_free_path_along_best_axis_1e-16_ohm_m2": 14.6, "resistivity_times_mean_free_path_along_worst_axis_1e-16_ohm_m2": 23.8}, "structure": {"cell": {"a": 5.534, "b": 9.697, "c": 11.257}, "sites": [["Ca", "8i", 0, 0, 0.3572], ["Ru", "8f", 0.25, 0.25, 0.25], ["Rh", "4a", 0, 0, 0], ["Rh", "8e", 0.25, 0.25, 0], ["B", "16m", 0, 0.1667, 0.1324]], "relaxed_in": "r²SCAN", "starting_structure": "a calculated one, made by putting other elements into a structure from the Materials Project or the Crystallography Open Database and relaxing it with the learned potential PET-OMat"}, "ground_state": {"method": "r²SCAN", "program": "dft", "energy_above_hull_meV_per_atom": 9, "magnetic_order": "none"}, "notes_on_the_results": {"notes": ["The plasma frequency is 3.72 eV along c, 3.26 along a and 2.60 along b, with a root mean square of 3.23. On their own k-mesh, these sums have 0.49 states per eV and atom at the Fermi level.", "The resistivity times λ is 14.6 × 10⁻¹⁶ Ω m² along c, 16.6 along a and 23.8 along b, with a harmonic mean of 17.5."]}, "run_times": {"this_property": ["r²SCAN single point with band energies, 5 runs (11 atoms, 7×7×7 k-mesh): from 10 s (bands at 99 k-points) to 16 s (bands at 320 k-points) on 16 vCPUs (AMD EPYC), summing to 64 s.", "BoltzTraP2, band interpolation and Boltzmann transport, 3 runs (11 atoms, 5 bands): from 4 s (99 irreducible k-points) to 5 s (636 irreducible k-points) on 4 vCPUs (Intel Xeon), summing to 13 s.", "Together these used 18 vCPU-minutes."]}}